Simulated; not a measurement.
{"material": "amorphous SiO₂/largely crystalline HfO₂ with an oxide layer of 50% B and 50% Ba, at 10.9×10¹⁴ cations/cm²", "family": "thinner and thicker dipole layers between amorphous silica and largely crystalline hafnia", "design": {"dopant": "B", "codopant": "Ba", "share": 50, "cations": 12}, "added_cations_1e14_per_cm2": {"B": 5.44, "Ba": 5.44}, "method": "Learned potentials made this structure. NEP89 quenched the two films, and PET-MAD relaxed them, and then, with every mass set to 25 u, melted the middle of the stack at 5000 K, held it at 3200 K for 4.5 ps, cooled it to 1400 K in 9 ps and then to 100 K, and relaxed it. r²SCAN at 500 eV (PAW, Γ point, dipole correction) then relaxed it for up to 12 steps, towards 0.12 eV/Å. Atoms tagged 0 stayed where the potentials put them, and those tagged 2 moved as one body. The undoped stacks' and crystalline oxides' values were calculated beforehand in the DFT code, with the same PAW files. A threshold shift is the vacuum step of a blank, which is the same stack with a layer of HfO₂, less this stack's. The blank's layer has as many cations as this one. What HSE06 adds to the blank is taken from a blank with eight. No cell was tested for whether bonds still join the silica to the hafnia.", "check_against_measurements": "At this dose the method failed its check. With La, Al and Y, mean shifts from the blank were 0.37 V off, where predicting no shift gives 0.29, though the three came out in the measured order. From the stack with no layer, which wasn't the check's zero, they were 0.20 V off. The measured values were interpolated or scaled from other doses, and the other elements and quantities are unchecked at this one. No measured shift was compared for B. No measured shift was compared for Ba.", "limits": "There is no silicon channel, gate metal or fixed charge, and the layer was put at the interface by hand. The potentials have no explicit long-range electrostatics. PET-MAD's energies favour large dipoles more than r²SCAN's do, so it probably exaggerates differences between layers. The slab's free faces can set its gap. The melt's height is fixed by an assumed volume for each oxide, which the added thickness mostly repeats.", "note": "This is one small glass. Its step scatters from glass to glass by 0.6 to 1.2 V, depending on the layer, so only the mean of many is a prediction. A state's shares are as the DFT code divides it among the atoms, and another division would give other shares.", "zero_of_the_shifts": "The blank only adds HfO₂ to HfO₂, which should shift nothing, yet its vacuum step lies 0.41 ± 0.05 V from that of the stack with no layer, for an unknown cause. So the zero of these shifts is unsure by about that much, and those from the blank were mostly more negative than the measured ones.", "threshold_shift_of_all_cells_V": {"mean": -1.171, "standard_error": 0.091, "cells": 126, "mean_from_the_stack_with_no_layer": -0.758}, "r2SCAN": {"vacuum_step_hafnia_less_silica_eV": 0.264, "slab_gap_eV": 3.436, "highest_filled_state_shares": {"Si": 0.01, "O": 0.94, "Hf": 0.0, "Ba": 0.02, "B": 0.04}, "lowest_empty_state_shares": {"Si": 0.22, "O": 0.73, "Hf": 0.0, "Ba": 0.04, "B": 0.0}, "threshold_shift_V": -2.2, "largest_force_left_eV_per_angstrom": 0.088, "dopants": {"B": {"effective_coordination_number": 2.87, "oxygen_bond_angstrom": 1.374, "share_of_its_oxygens_on_Si": 0.18, "share_of_its_oxygens_on_Hf": 0.53}, "Ba": {"effective_coordination_number": 5.1, "oxygen_bond_angstrom": 2.702, "share_of_its_oxygens_on_Si": 0.38, "share_of_its_oxygens_on_Hf": 0.45}}, "Si_O_Si_bridges": 45, "oxygens_on_one_Si": 7, "O_O_bonds": 0}, "structure_from_the_learned_potentials": {"cell_angstrom": [10.5, 10.5, 31.0], "elements": "Si O Si Si Si O O Si O O Si O O O O O Si O Si O O O O Si O Si Si O O O O Si O O O Si Si Si O O O Si Si Si Si O Si O O O O O O Si O O Si O O O O O O O O O Si O O Si O O Hf Hf O O O O Hf O Hf O O O O O O O Hf O O O O Hf Hf O O O Hf Hf O O Hf Hf O O O Hf O O O O O O O Hf Hf O Hf O O O O O O O O Hf O Hf O Hf Hf O O Hf O Hf O Hf O Hf Hf O Ba B B O O O O Ba O B O O B Ba O Ba B Ba O O Ba B O O O O O", "tags": "000101000001100001110101011000110100001110110110101011000011010011101011212221211122111211212222122122212211221122212211112211121211211221221111111111111111111111111111111", "positions_angstrom": [[4.517, 4.554, 6.44], [3.075, 4.313, 7.133], [4.161, 9.939, 6.457], [0.57, 8.073, 11.679], [8.043, 7.101, 6.523], [9.496, 2.362, 13.145], [4.951, 3.144, 5.784], [3.866, 0.668, 8.938], [1.1, 3.578, 8.8], [8.564, 9.489, 8.889], [5.426, 1.963, 6.8], [3.153, 0.804, 12.771], [2.76, 3.283, 12.057], [9.339, 2.092, 8.528], [1.422, 2.11, 6.693], [8.844, 5.83, 5.926], [1.598, 0.598, 7.273], [7.419, 9.874, 13.786], [9.82, 1.931, 11.635], [2.085, 8.462, 11.638], [9.036, 8.365, 6.585], [3.786, 5.615, 11.54], [6.899, 2.22, 7.366], [7.426, 5.866, 13.363], [2.257, 0.732, 8.752], [5.302, 6.229, 11.427], [8.683, 9.764, 10.525], [7.51, 6.721, 8.02], [4.508, 1.939, 8.154], [8.569, 0.456, 6.631], [1.378, 5.24, 13.063], [10.47, 6.07, 12.761], [5.689, 4.797, 7.547], [3.85, 4.954, 13.956], [2.621, 10.382, 6.238], [6.006, 6.187, 8.319], [9.541, 4.578, 6.642], [8.461, 1.982, 7.147], [5.356, 7.671, 12.078], [5.682, 5.999, 9.857], [9.037, 5.438, 13.25], [9.264, 9.726, 7.421], [2.922, 4.773, 12.651], [5.087, 4.728, 15.088], [1.624, 3.633, 7.247], [4.392, 0.637, 10.437], [2.014, 1.938, 12.588], [5.227, 0.574, 5.986], [7.389, 7.466, 13.399], [0.638, 4.596, 6.382], [5.564, 2.039, 12.253], [5.017, 7.252, 7.598], [4.653, 5.906, 16.112], [6.643, 8.848, 12.705], [9.304, 4.631, 8.275], [4.519, 5.859, 5.449], [5.155, 7.275, 5.972], [0.322, 10.137, 7.466], [0.872, 1.483, 11.505], [6.25, 9.305, 15.79], [6.736, 7.377, 5.588], [1.252, 2.266, 13.971], [4.384, 8.617, 5.551], [4.37, 9.854, 8.097], [0.046, 6.541, 11.184], [9.617, 3.335, 10.722], [4.67, 0.755, 12.082], [8.979, 3.137, 6.125], [7.398, 9.136, 11.246], [10.008, 3.449, 9.16], [8.775, 0.881, 10.943], [6.634, 5.125, 14.57], [3.69, 2.887, 24.031], [1.764, 6.602, 21.424], [8.933, 1.476, 23.546], [3.692, 1.515, 25.505], [1.943, 4.005, 23.729], [3.659, 7.619, 21.693], [0.191, 2.891, 24.026], [3.709, 2.184, 21.816], [5.575, 1.432, 21.345], [8.936, 2.682, 19.869], [5.439, 1.477, 23.545], [3.688, 6.775, 25.476], [1.465, 2.255, 19.738], [0.171, 2.664, 21.929], [7.196, 2.714, 21.914], [1.945, 9.262, 23.717], [5.559, 6.617, 21.449], [1.342, 6.671, 17.315], [7.191, 4.336, 25.549], [2.304, 4.922, 20.314], [3.687, 4.333, 25.551], [0.194, 8.145, 23.997], [5.439, 5.483, 25.115], [8.939, 4.002, 23.734], [7.196, 7.943, 21.838], [3.696, 9.571, 25.535], [8.943, 0.221, 25.123], [0.164, 9.309, 20.078], [5.438, 4.003, 23.739], [0.193, 4.335, 25.544], [7.193, 8.142, 24.001], [5.274, 6.175, 17.971], [0.19, 6.775, 25.469], [5.436, 6.73, 23.523], [5.993, 2.361, 19.648], [8.95, 6.529, 21.317], [5.448, 9.26, 23.72], [1.943, 6.735, 23.519], [0.179, 5.4, 21.568], [8.967, 7.966, 19.863], [7.188, 1.517, 25.506], [0.195, 9.573, 25.535], [0.192, 1.516, 25.496], [8.948, 1.32, 21.382], [3.695, 8.143, 23.999], [7.188, 6.775, 25.478], [7.286, 3.93, 20.045], [6.699, 4.856, 18.36], [4.66, 5.033, 20.618], [3.306, 10.148, 18.172], [8.935, 6.732, 23.52], [7.197, 9.572, 25.54], [8.939, 10.462, 19.713], [0.176, 4.018, 18.085], [0.089, 0.146, 21.6], [1.942, 5.483, 25.108], [0.219, 7.934, 21.827], [7.188, 2.889, 24.032], [2.29, 9.954, 20.733], [7.248, 9.257, 20.085], [8.94, 5.483, 25.11], [1.958, 1.136, 16.872], [7.266, 0.174, 21.579], [5.446, 0.221, 25.124], [1.946, 1.479, 23.544], [0.253, 3.87, 20.015], [8.943, 9.26, 23.718], [1.946, 0.221, 25.121], [7.179, 5.399, 21.493], [1.847, 1.34, 21.395], [3.716, 8.97, 19.741], [3.828, 4.601, 18.47], [9.202, 5.887, 17.248], [2.052, 0.15, 17.772], [6.592, 8.774, 17.043], [5.63, 7.626, 19.707], [5.232, 9.883, 12.721], [8.992, 5.204, 19.78], [3.472, 7.347, 18.352], [9.724, 1.464, 17.33], [0.895, 10.058, 18.34], [3.585, 4.77, 19.773], [6.758, 9.61, 18.12], [10.076, 9.162, 11.032], [10.395, 2.675, 14.201], [3.208, 8.459, 13.764], [1.55, 7.607, 19.587], [5.368, 1.354, 17.222], [2.077, 7.143, 18.278], [6.592, 3.056, 10.458], [5.181, 10.152, 20.382], [6.547, 5.316, 12.05], [2.146, 3.787, 16.512], [7.201, 10.176, 15.113], [4.91, 3.279, 15.672], [6.723, 7.424, 17.187], [7.747, 0.664, 15.81], [0.218, 7.617, 13.303], [10.106, 3.265, 15.327]]}, "structure_after_r2SCAN": {"cell_angstrom": [10.5, 10.5, 31.0], "elements": "Si O Si Si Si O O Si O O Si O O O O O Si O Si O O O O Si O Si Si O O O O Si O O O Si Si Si O O O Si Si Si Si O Si O O O O O O Si O O Si O O O O O O O O O Si O O Si O O Hf Hf O O O O Hf O Hf O O O O O O O Hf O O O O Hf Hf O O O Hf Hf O O Hf Hf O O O Hf O O O O O O O Hf Hf O Hf O O O O O O O O Hf O Hf O Hf Hf O O Hf O Hf O Hf O Hf Hf O Ba B B O O O O Ba O B O O B Ba O Ba B Ba O O Ba B O O O O O", "tags": "000101000001100001110101011000110100001110110110101011000011010011101011212221211122111211212222122122212211221122212211112211121211211221221111111111111111111111111111111", "positions_angstrom": [[4.517, 4.554, 6.44], [3.075, 4.313, 7.133], [4.161, 9.939, 6.457], [0.565, 8.027, 11.721], [8.043, 7.101, 6.523], [9.441, 2.231, 13.086], [4.951, 3.144, 5.784], [3.866, 0.668, 8.938], [1.1, 3.578, 8.8], [8.564, 9.489, 8.889], [5.426, 1.963, 6.8], [3.107, 0.704, 12.737], [2.724, 3.141, 11.89], [9.339, 2.092, 8.528], [1.422, 2.11, 6.693], [8.844, 5.83, 5.926], [1.598, 0.598, 7.273], [7.41, 9.739, 13.648], [9.787, 1.835, 11.581], [2.057, 8.487, 11.728], [9.036, 8.365, 6.585], [3.768, 5.472, 11.405], [6.899, 2.22, 7.366], [7.458, 5.725, 13.242], [2.257, 0.732, 8.752], [5.271, 6.112, 11.401], [8.632, 9.683, 10.532], [7.51, 6.721, 8.02], [4.508, 1.939, 8.154], [8.569, 0.456, 6.631], [1.397, 5.098, 12.956], [10.502, 5.948, 12.672], [5.689, 4.797, 7.547], [3.908, 4.728, 13.777], [2.621, 10.382, 6.238], [6.006, 6.187, 8.319], [9.541, 4.578, 6.642], [8.461, 1.982, 7.147], [5.302, 7.512, 12.141], [5.685, 6.028, 9.84], [9.06, 5.287, 13.087], [9.264, 9.726, 7.421], [2.923, 4.618, 12.521], [5.122, 4.557, 14.943], [1.624, 3.633, 7.247], [4.412, 0.638, 10.426], [1.973, 1.827, 12.496], [5.227, 0.574, 5.986], [7.451, 7.326, 13.229], [0.638, 4.596, 6.382], [5.542, 1.908, 12.333], [5.017, 7.252, 7.598], [4.648, 5.764, 15.91], [6.6, 8.699, 12.625], [9.304, 4.631, 8.275], [4.519, 5.859, 5.449], [5.155, 7.275, 5.972], [0.322, 10.137, 7.466], [0.823, 1.353, 11.428], [6.178, 9.134, 15.583], [6.736, 7.377, 5.588], [1.212, 2.219, 13.86], [4.384, 8.617, 5.551], [4.37, 9.854, 8.097], [0.121, 6.501, 11.125], [9.624, 3.278, 10.714], [4.635, 0.645, 12.097], [8.979, 3.137, 6.125], [7.292, 9.04, 11.136], [10.008, 3.449, 9.16], [8.704, 0.812, 10.906], [6.674, 4.979, 14.446], [3.672, 2.671, 23.802], [1.751, 6.398, 21.204], [8.916, 1.26, 23.317], [3.674, 1.298, 25.277], [1.925, 3.789, 23.5], [3.644, 7.422, 21.446], [0.174, 2.674, 23.798], [3.69, 1.974, 21.588], [5.551, 1.224, 21.121], [8.923, 2.47, 19.637], [5.421, 1.26, 23.316], [3.67, 6.558, 25.248], [1.453, 2.029, 19.517], [0.151, 2.448, 21.697], [7.182, 2.506, 21.68], [1.928, 9.045, 23.488], [5.548, 6.429, 21.229], [1.329, 6.502, 17.064], [7.173, 4.119, 25.321], [2.301, 4.712, 20.101], [3.669, 4.116, 25.323], [0.176, 7.928, 23.769], [5.421, 5.267, 24.886], [8.921, 3.786, 23.506], [7.177, 7.743, 21.6], [3.679, 9.354, 25.307], [8.926, 0.004, 24.894], [0.143, 9.107, 19.848], [5.421, 3.786, 23.511], [0.175, 4.119, 25.315], [7.176, 7.925, 23.773], [5.271, 5.976, 17.798], [0.172, 6.558, 25.24], [5.418, 6.514, 23.294], [5.972, 2.17, 19.437], [8.94, 6.328, 21.102], [5.43, 9.043, 23.491], [1.925, 6.518, 23.29], [0.174, 5.199, 21.363], [8.942, 7.749, 19.623], [7.17, 1.3, 25.278], [0.177, 9.356, 25.307], [0.175, 1.3, 25.268], [8.93, 1.104, 21.163], [3.677, 7.926, 23.77], [7.17, 6.559, 25.249], [7.285, 3.722, 19.849], [6.705, 4.672, 18.162], [4.658, 4.866, 20.357], [3.254, 9.882, 17.891], [8.917, 6.515, 23.291], [7.18, 9.355, 25.312], [8.922, 10.256, 19.49], [0.197, 3.841, 17.904], [0.072, -0.072, 21.377], [1.924, 5.267, 24.879], [0.207, 7.726, 21.588], [7.17, 2.672, 23.804], [2.263, 9.749, 20.47], [7.234, 9.057, 19.864], [8.922, 5.266, 24.881], [1.924, 0.918, 16.624], [7.239, -0.038, 21.351], [5.428, 0.004, 24.895], [1.929, 1.262, 23.315], [0.258, 3.668, 19.825], [8.925, 9.044, 23.489], [1.928, 0.004, 24.893], [7.159, 5.205, 21.272], [1.832, 1.121, 21.175], [3.694, 8.762, 19.505], [3.809, 4.385, 18.236], [9.19, 5.716, 17.107], [2.008, -0.073, 17.52], [6.547, 8.584, 16.833], [5.622, 7.429, 19.47], [5.177, 9.742, 12.659], [8.99, 4.987, 19.593], [3.451, 7.128, 18.132], [9.694, 1.296, 17.186], [0.853, 9.846, 18.094], [3.571, 4.567, 19.542], [6.728, 9.418, 17.898], [9.991, 9.076, 11.115], [10.348, 2.602, 14.113], [3.234, 8.329, 13.91], [1.52, 7.387, 19.348], [5.301, 1.17, 17.092], [2.055, 6.941, 18.054], [6.567, 2.88, 10.522], [5.149, 9.972, 20.118], [6.532, 5.178, 11.953], [2.137, 3.611, 16.329], [7.146, 10.044, 14.969], [4.961, 3.12, 15.543], [6.689, 7.238, 16.957], [7.657, 0.528, 15.684], [0.215, 7.459, 13.304], [10.048, 3.212, 15.219]]}, "run_times": ["melt and quench of 2 cells with the learned potential PET-MAD, 64 runs (171 atoms): 2,115 to 7,243 s each on 4 vCPUs (AMD EPYC, Intel Xeon).", "r²SCAN relaxation, 126 runs (171 atoms): 145 to 894 s each on 16 vCPUs (AMD EPYC, Intel Xeon).", "HSE06 single point, 4 runs (171 atoms): 556 to 896 s each on 16 vCPUs (AMD EPYC, Intel Xeon)."]}